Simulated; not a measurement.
{"formula": "Sc3Ru2Zn", "space_group": "P-3m1", "property": "orbital make-up of the electronic states", "method": {"name": "r²SCAN, with Löwdin's projections of the states", "program": "our DFT code", "known_error": "In our tests on 61 crystals, our DFT code and VASP agreed within 0.05 eV on a centre and 1 point on a share nine times in ten, but another choice of orbitals often changes a share by 10 to 60% of itself, and typically moves a centre by 0.1 eV, or by 0.3 for an early metal's d and 0.7 for a metal's p."}, "notes": ["Our DFT code projects the states on free atoms' orbitals, made orthogonal by Löwdin's method, and our own script averages over energy, so counts and shares are approximate.", "A shell's centre is the mean energy of the middle 80% of its filled states, over all its element's atoms, and its marks are the means around their 10% and 90% points. Its count includes its share of the bonds, so a formally empty shell has one too.", "In our tests against measurement (in arXiv:1505.05245 and arXiv:2007.11150), r²SCAN put the d states of Zn and Cd 1.6 to 3.2 eV too high.", "Energies are from the Fermi level, and states are counted down to −12 eV, or −17 for Sc 3d and Zn 3d. A shell may have gaps between its marks, so its centre is a mean and needn't be a level. Weight in a distant band can pull a mark far out, and the centre too.", "Densities of states are of both spins, and are converged to about 5%, except beside narrow peaks and in dips. Those at the Fermi level are averaged over about 0.1 eV, so beside a steep edge they take in its tail.", "The rest of the states lies in shells that aren't named, such as most elements' outer s, or in no orbital, as between the atoms. Most metals' empty p shells aren't projected on, so their neighbours' counts and shares take in part of that weight.", "The d shell of Sc is wide enough to take in part of the neighbours' states, so its weight in the filled states and at the Fermi level can be too high."], "values": {"filled_shells": {"Sc 3d": {"electrons_per_atom": 1.9, "centre_eV": -1.95, "lower_mark_eV": -3.8, "upper_mark_eV": -0.5}, "Ru 4d": {"electrons_per_atom": 7.6, "centre_eV": -2.01, "lower_mark_eV": -3.2, "upper_mark_eV": -1.0}, "Zn 3d": {"electrons_per_atom": 9.9, "centre_eV": -7.43, "lower_mark_eV": -7.5, "upper_mark_eV": -7.4}}, "states_at_the_fermi_level_per_eV_per_atom": 0.42, "mean_states_per_eV_per_atom_in_ranges_from_the_fermi_level": {"−1.5 to 0 eV": 0.79, "−0.3 to 0 eV": 0.41, "0 to 0.3 eV": 0.61, "0 to 1.5 eV": 0.5}, "shares_at_the_fermi_level_percent": {"Sc 3d": 47, "Ru 4d": 20, "Zn 3d": 1, "the rest": 33}, "states_at_the_fermi_level_per_eV_per_atom_of_its_element": {"Sc 3d": 0.39, "Ru 4d": 0.25, "Zn 3d": 0.013}}, "structure": {"cell": {"a": 4.577, "c": 11.152}, "sites": [["Sc", "2c", 0, 0, 0.2414], ["Sc", "2d", "1/3", "2/3", 0.0758], ["Sc", "2d", "1/3", "2/3", 0.5842], ["Ru", "1a", 0, 0, 0], ["Ru", "1b", 0, 0, 0.5], ["Ru", "2d", "1/3", "2/3", 0.8292], ["Zn", "2d", "1/3", "2/3", 0.327]], "relaxed_in": "r²SCAN", "starting_structure": "a guess, made by putting other elements into another crystal's structure, and relaxing or resizing it with learned potentials"}, "ground_state": {"method": "r²SCAN", "program": "our DFT code", "energy_above_hull_meV_per_atom": 11, "magnetic_order": "none"}, "notes_on_the_results": {"notes": ["Within 1.5 eV of the Fermi level the density of states, per eV and atom and averaged over about 0.1 eV, is highest (1.42) at −1.10 eV. Within 1.5 eV of the Fermi level it is lowest (0.25) at +1.10 eV.", "The remaining notes are on the crystal's structure and ground state.", "Another structure of this formula, one built by analogy with a form of Sc₃MgRu₂, in space group P4/mmm, lies 9 meV per atom below the crystal."]}, "run_times": {"this_property": ["Our DFT code, r²SCAN single point with density of states (12 atoms, 324 k-points, 1,734-point k-mesh for the density of states): 22 s on 16 vCPUs (Intel Xeon)."]}}